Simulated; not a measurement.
{"formula": "Zn2WO4", "space_group": "C2/c", "property": "doping limits", "method": {"name": "r²SCAN supercells of the charged native defects, at one k-point, corrected for their size, and set against HSE06's band edges", "program": "VASP 6.6.1, with our DFT code for the band edges and the permittivity, and pydefect 0.10.1 for the correction", "known_error": "Where two crystals' limits differed by 0.75 eV or more, the one with the lower value had reached the higher measured carrier density in 26 of 26 p-type pairs, mostly against three oxides, and 36 of 47 n-type ones, and in wide gaps the limits can be too hopeful by 0.7 eV or more."}, "notes": ["The limits are from vacancies of Zn, W and O; interstitial Zn, W and O; the antisites O on Zn, O on W, Zn on O, W on O, W on Zn and Zn on W. Net charges are in brackets, with any spin. With its electrons paired, each is taken at its usual charges, or, if it has none, at growing charges of both signs, up to one that is too great for it, and beyond 4 only as far as its ions' full charges lead. Unpaired electrons are tried where one of those states has a level for them. A listed state needn't be the defect's stable one anywhere in the gap, and at a high charge may include carriers that the host traps beside it. The supercell has 70 atoms, and its images lie 10.2 Å apart. There, at one mean-value k-point, away from Γ, VASP relaxed 83 defect structures with PBEsol, and then, with r²SCAN, each defect's best at each charge that it held. A relaxation stops, often at its first step in the second functional, once it is predicted to gain under 4 meV more in the first or 8 meV in the second, and that gain is counted. One that runs out of steps may have up to 50 meV left. The size correction (after Kumagai and Oba) uses a static permittivity of 13 to 31 by axis.", "A limit is the Fermi level at which the first of these native defects costs nothing, and says nothing of whether a dopant dissolves or is shallow.", "The remaining notes are on the crystal's structure and ground state.", "The gap in r²SCAN is typically 20 to 30% too narrow, by our tests."], "structure": {"cell": {"a": 7.924, "b": 10.906, "c": 4.787, "beta": 115.23}, "sites": [["Zn", "8f", 0.1433, 0.1192, 0.4662], ["W", "4e", 0, 0.6029, 0.25], ["O", "8f", 0.1522, 0.4502, 0.1577], ["O", "8f", 0.1512, 0.2948, 0.676]], "relaxed_in": "r²SCAN", "starting_structure": "a calculated one from the Open Quantum Materials Database"}, "values": {"host_band_gap_eV": 1.87, "p_type_limit_above_valence_band_eV": null, "n_type_limit_below_conduction_band_eV": 0.41, "growth_for_these_limits": "the best for each doping"}, "ground_state": {"method": "r²SCAN", "program": "our DFT code", "energy_above_hull_meV_per_atom": 92, "magnetic_order": "none"}, "notes_on_the_results": {"notes": ["Aligned by the mean electrostatic potential, HSE06's valence-band top lies 0.14 eV below r²SCAN's, and its conduction-band bottom 0.36 eV above r²SCAN's, whose gap is 1.37 eV with the supercell's settings. These values leave out spin–orbit coupling, which narrows the ground state's gap by 0.05 eV. The chemical potentials are bounded by the crystal's competing phases, calculated in our DFT code with r²SCAN at 0 K, and by O₂ at 1000 K and 1 bar, with free energies from CODATA and the NIST-JANAF tables. Any lower form of its own formula is ignored. These energies put the crystal 92 meV per atom above its competing phases of other formulas, so it is taken as level with them, which narrows the chemical potentials' range or fixes them. No growth is in equilibrium with so unstable a crystal. Its own atoms' chemical potentials are on average 0.09 eV higher than those that are used, and one element's may be many times that, which could shift a limit either way.", "p-type limit: not settled, since the whole cell rearranged around O on Zn (4+), which might pin first. The structures that did settle put it at 0.07 eV or more, counted from the valence-band top into the gap. With the Fermi level at that value, interstitial Zn (2+) costs nothing. This is with chemical potentials, counted from the elements at 0 K, of −0.11 eV for Zn, −0.10 eV for W and −3.16 eV for O, in equilibrium with solid ZnO from the Materials Project, solid Zn₂W₃O₈ from our own calculations and solid ZnWO₄ from the Materials Project. The limit depends on how stable solid Zn₂W₃O₈ really is, for which only a predicted structure was used.", "In that growth, with the Fermi level at the valence-band top, the formation energies, in the order in which the donors would pin it, are −0.14 eV for interstitial Zn (2+), 1.06 eV for the O vacancy (2+), 1.81 eV for W on Zn (3+, spin 1/2), 2.51 eV for interstitial W (4+), 1.35 eV for Zn on O (2+), 4.45 eV for W on O (6+), 3.89 eV for W on O (5+, spin 1/2), 3.17 eV for W on O (4+, spin 1), 2.42 eV for interstitial W (3+, spin 1/2), 1.88 eV for W on Zn (2+, spin 1), 2.91 eV for W on O (3+, spin 1/2), 1.08 eV for interstitial Zn (+, spin 1/2), 1.50 eV for the O vacancy (+, spin 1/2), 3.35 eV for W on O (2+), 2.26 eV for Zn on O (+, spin 1/2), 2.55 eV for W on Zn (+, spin 3/2) and 4.10 eV for W on O (+, spin 1/2). Where a defect costs more at a greater charge, by these energies it never takes that charge with the Fermi level in the gap. For O on Zn (2+) there is only a rough estimate from PBEsol, by which it would pin the Fermi level later. Interstitial Zn (2+) has 2 O at 2.15 to 2.48 Å and 3 Zn at 2.46 to 2.56 Å.", "n-type limit: 0.41 eV, counted from the conduction-band bottom into the gap. With the Fermi level there, O on Zn (2−) costs nothing. This is with chemical potentials, counted from the elements at 0 K, of −0.06 eV for Zn, 0.00 eV for W and −3.21 eV for O, in equilibrium with elemental W, solid ZnO from the Materials Project and solid Zn₂W₃O₈ from our own calculations. The limit depends on how stable solid Zn₂W₃O₈ really is, for which only a predicted structure was used.", "In that growth, with the Fermi level at the conduction-band bottom, the formation energies, in the order in which the acceptors would pin it, are −0.82 eV for O on Zn (2−), −1.07 eV for O on Zn (3−, spin 1/2), −0.68 eV for the Zn vacancy (2−), 0.45 eV for interstitial O (2−), 0.65 eV for the W vacancy (2−), 1.13 eV for Zn on O (3−, spin 1/2), 1.69 eV for Zn on O (4−), 2.78 eV for the W vacancy (5−, spin 1/2), 4.67 eV for O on W (6−), 3.15 eV for W on O (4−), 1.73 eV for Zn on O (2−), 3.82 eV for the W vacancy (4−, spin 1), 3.30 eV for W on O (3−, spin 1/2), 5.55 eV for O on W (5−, spin 1/2), 2.59 eV for W on O (2−), 6.51 eV for O on W (4−), 2.42 eV for Zn on O (−, spin 1/2), 7.99 eV for O on W (3−, spin 1/2), 3.60 eV for W on O (−, spin 1/2) and 9.60 eV for O on W (2−). Where a defect costs more at a greater charge, by these energies it never takes that charge with the Fermi level in the gap. For a lower form of O on W (2−) there is only a rough estimate from PBEsol, by which it would pin the Fermi level later. O on Zn (2−) has 3 Zn at 1.84 to 1.92 Å, where Zn had 3 O at 1.99 to 2.22 Å and 1 Zn at 2.33 Å (of which 3 O are now 3.17 to 3.74 Å away), and lies 1.7 Å off the site.", "O on W (2+), Zn on O (4+), Zn on O (3+) and Zn on W (2−) are left out, since each doesn't hold that charge here, and takes electrons from the valence band or from distant atoms. The Zn vacancy (−), interstitial O (−) and O on Zn (4−) are left out, since each doesn't hold that charge here, and gives electrons to the conduction band or to distant atoms. Whether a defect holds a charge was tested only in PBEsol or r²SCAN, so a state that is left out might be held with the Fermi level between r²SCAN's band edge and HSE06's. A hole or an electron in a wide orbital that is made of a band's own states is taken to move with that band's edge from r²SCAN to HSE06. The formation energies above include that change, which is 0.36 eV for interstitial Zn (+, spin 1/2), 0.28 eV for W on O (6+), 0.14 eV for W on O (5+, spin 1/2), 0.28 eV for the W vacancy (4−, spin 1), 0.14 eV for the W vacancy (5−, spin 1/2), 0.28 eV for O on W (2−), 0.14 eV for O on W (3−, spin 1/2), 0.14 eV for O on W (5−, spin 1/2) and 0.71 eV for Zn on O (4−)."]}, "run_times": {"this_property": ["Our DFT code, r²SCAN single point (14 atoms, 60 k-points): 7 s on 4 vCPUs (AMD EPYC).", "Our DFT code, HSE06 single point with band energies (14 atoms, 90 k-points, bands at 4 k-points): 2.4 min on 16 vCPUs (AMD EPYC).", "Our DFT code, r²SCAN single point with band energies (14 atoms, 96 k-points, bands at 4 k-points): 11 s on 4 vCPUs (AMD EPYC).", "Our DFT code, r²SCAN DFPT Γ-point phonons, permittivity and Born charges with their ground state (14 atoms, 144 k-points, further k-points of its own for the field's response): 2.7 min on 16 vCPUs (AMD EPYC).", "pydefect, finite-size charge corrections, 124 runs: 2 to 3 s each on 4 vCPUs, summing to 4.5 min.", "Its runs, timed or not, include those on the perfect crystal, and any on an element, but not those behind its hull of competing phases."]}}